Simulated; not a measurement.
{"formula": "ScCoSi2", "space_group": "Cmcm", "property": "orbital make-up of the electronic states", "method": {"name": "r²SCAN, with Löwdin's projections of the states", "program": "our DFT code", "known_error": "In our tests on 61 crystals, our DFT code and VASP agreed within 0.05 eV on a centre and 1 point on a share nine times in ten, but another choice of orbitals often changes a share by 10 to 60% of itself, and typically moves a centre by 0.1 eV, or by 0.3 for an early metal's d and 0.7 for a metal's p."}, "notes": ["Our DFT code projects the states on free atoms' orbitals, made orthogonal by Löwdin's method, and our own script averages over energy, so counts and shares are approximate.", "A shell's centre is the mean energy of the middle 80% of its filled states, over all its element's atoms, and its marks are the means around their 10% and 90% points. Its count includes its share of the bonds, so a formally empty shell has one too.", "Energies are from the Fermi level, and states are counted down to −12 eV, or −17 for Sc 3d and Si 3p. A shell may have gaps between its marks, so its centre is a mean and needn't be a level. Weight in a distant band can pull a mark far out, and the centre too.", "Densities of states are of both spins, and are converged to about 5%, except beside narrow peaks and in dips. Those at the Fermi level are averaged over about 0.1 eV, so beside a steep edge they take in its tail.", "The rest of the states lies in shells that aren't named, such as most elements' outer s, or in no orbital, as between the atoms. Most metals' empty p shells aren't projected on, so their neighbours' counts and shares take in part of that weight.", "The d shell of Sc is wide enough to take in part of the neighbours' states, so its weight in the filled states and at the Fermi level can be too high.", "The remaining notes are on the crystal's structure and ground state.", "r²SCAN puts the magnetic metals Cr, Fe and Co too low in energy beside many of their compounds, so one that has been made can seem unstable, most of all where that element is among its competing phases."], "structure": {"cell": {"a": 3.857, "b": 9.289, "c": 6.122}, "sites": [["Sc", "4c", 0, 0.0698, 0.25], ["Co", "4c", 0, 0.7922, 0.25], ["Si", "8f", 0, 0.3584, 0.0522]], "relaxed_in": "r²SCAN", "starting_structure": "a guess, made by putting other elements into another crystal's structure, and relaxing or resizing it with learned potentials"}, "values": {"filled_shells": {"Sc 3d": {"electrons_per_atom": 2.1, "centre_eV": -2.99, "lower_mark_eV": -7.8, "upper_mark_eV": -0.7}, "Co 3d": {"electrons_per_atom": 8.1, "centre_eV": -2.53, "lower_mark_eV": -4.5, "upper_mark_eV": -1.3}, "Si 3p": {"electrons_per_atom": 3.0, "centre_eV": -4.64, "lower_mark_eV": -8.8, "upper_mark_eV": -1.6}}, "states_at_the_fermi_level_per_eV_per_atom": 0.23, "mean_states_per_eV_per_atom_in_ranges_from_the_fermi_level": {"−1.5 to 0 eV": 0.41, "−0.3 to 0 eV": 0.19, "0 to 0.3 eV": 0.5, "0 to 1.5 eV": 0.55}, "shares_at_the_fermi_level_percent": {"Sc 3d": 41, "Co 3d": 28, "Si 3p": 20, "the rest": 12}, "states_at_the_fermi_level_per_eV_per_atom_of_its_element": {"Sc 3d": 0.38, "Co 3d": 0.26, "Si 3p": 0.093}}, "ground_state": {"method": "r²SCAN", "program": "our DFT code", "energy_above_hull_meV_per_atom": 34, "magnetic_order": "none"}, "notes_on_the_results": {"notes": ["Within 1.5 eV of the Fermi level the density of states, per eV and atom and averaged over about 0.1 eV, is highest (0.91) at −1.45 eV. Within 1.5 eV of the Fermi level it is lowest (0.18) at −0.20 eV.", "The remaining notes are on the crystal's structure and ground state.", "The crystal lies 34 meV per atom above another structure of this formula, one from our own calculations in space group P6_3/mmc."]}, "run_times": {"this_property": ["Our DFT code, r²SCAN single point with density of states (8 atoms, 600 k-points, 3,564-point k-mesh for the density of states): 16 s on 16 vCPUs (AMD EPYC)."]}}